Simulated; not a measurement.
{"film": "amorphous InGaZnO₄ (cooled at 270 K/ps)", "defect": "one H in an oxygen vacancy", "method": "Plane-wave PAW DFT in VASP 6.6.1, with the potentials In_d, Ga_d_GW, Zn, O and H, at 450 eV, in a periodic amorphous cell of about 72 metal atoms, made self-consistent at the one k-point (¼, ¼, ¼). Each run begins with a rough one in PBEsol, which in a charged cell gives a BRMIX warning, as it starts from neutral atoms. Every run is a single point at a structure that r²SCAN relaxed in our DFT code, in a cell that a learned potential had quenched. A defect's structure is a minimum from a search about one site. It needn't be the lowest there, nor its charge the stable one. The cell has one defect for about 100 O, and a uniform background cancels any charge. Its O are matched to the perfect film's by the least movement, which also names any vacant site, and a distance from the defect is from the nearest of that site and its H. r²SCAN and LAK are meta-GGAs, and HSE06 is a screened hybrid. A quadrupole coupling, as NMR sees it, is C_Q = eQV_zz/h, where V_zz is the largest principal value in size of the electric field gradient at the nucleus, with the atoms at rest and no spin. η is that tensor's asymmetry, from 0 to 1, and near 1 the sign of C_Q means little. Q is 2.85783 for ²H, −25.58 for ¹⁷O, 772 for ¹¹⁵In, 107 for ⁷¹Ga and 122 for ⁶⁷Zn, in mb (Pyykkö, Mol. Phys. 116, 1328, 2018), the last good to 8%. The cores are frozen, so their polarisation is left out. The atoms described are any H, any hydroxyl's O, the nearest metal to any H on metal and, where electrons are trapped, the nearby metal or pair of metals whose spheres gain most s electrons in r²SCAN. Beside an H, those must also match the metals that hold the electrons in our DFT code. If that leaves no O or no metal, the most changed one is added, which is that within 4 Å whose 1s level the defect moves most, up or down. In, Ga and Zn count as bonded to O within 2.65, 2.35 and 2.5 Å, and to H within 2.45, 2.2 and 2.25, and H to O within 1.3.", "film's_making": "The film is modelled by 8 cubic, periodic and stoichiometric cells of 168 atoms, with no surface and no hydrogen of their own. A learned potential cooled each from a melt, at 270 K/ps from 1,900 to 700 K, at no pressure. r²SCAN relaxed the cells to zero pressure, though a cube keeps a shear stress of about 1 GPa, and aged them: it put a vacancy (neutral, and +2) or a proton at each O, or a hydride beside each metal atom, relaxed, undid that and relaxed again, and kept any form that was over 0.04 eV lower with no O–O or metal–metal bond. A wider search can still find lower ones. A sputtered or ALD film isn't made so, and its structure may differ.", "known_errors": "Against PySCF's r²SCAN with all electrons in 11 small molecules, the gradients at In, Ga and Zn were on average 10 to 12% too small with the usual potentials, and 2 to 4% with semicore ones, which free the next s and p shells. With either they were about 4% too small at O, and 3% too large at H. In four cells of amorphous InGaZnO₄, semicore potentials raised In's by 10%, Ga's by 9% and Zn's by 4%. No value here is corrected for that. In five defects' cells with the usual potentials, a cutoff of 600 eV or four k-points moved an element's in r²SCAN by under 1% on average. No larger cell was tried, and no second code has repeated a film.", "lab_check": "Against seven measured couplings of Zn, Ga and O in crystalline oxides and hydroxides, r²SCAN's median miss was 20%, which misses our bar of 15%, LAK's 20% and HSE06's 18%. r²SCAN's were 20 to 26% too small at three Ga, 43% at the one Zn, and up to 17% too large at three O. With semicore potentials, which we tried afterwards, its median miss was 18%. We found none at In or H, or in a film.", "series": "Quadrupole couplings: single H atoms in oxygen vacancies in amorphous InGaZnO₄ (cooled at 270 K/ps)", "cell": {"name": "cell 5, site 122", "atoms_with_no_defect": "In24 Ga24 Zn24 O96", "side_Å": 12.91, "film's_density_g/cm³": 5.75}, "charge": "+1", "hydrogen_is": "H on metal", "metals_about_the_vacant_site_in_the_perfect_film": "InGa2", "atoms_within_4_Å_of_the_defect_or_described_below,_by_their_numbers_in_this_cell,_xyz_in_Å": "the vacant site: -0.04 -0.53 0.16; H 167: 0.00 0.00 0.00; Ga 27: -1.11 1.15 -0.15; Ga 31: 1.39 -0.02 1.07; O 153: 1.67 -1.84 1.20; In 20: 0.82 -2.69 -0.70; O 130: -1.20 -2.52 -0.77; O 148: 0.16 -0.05 2.67; O 107: 2.65 0.21 -0.57; O 72: 0.89 -0.96 -2.49; O 95: -0.82 2.19 -1.59; O 133: -1.08 2.33 1.31; O 106: -2.83 0.53 -0.62; O 150: 2.06 1.55 1.65; O 131: -2.64 -0.73 1.80; Zn 61: -1.54 0.85 2.68; In 0: -3.05 -1.67 -0.22; Zn 53: 0.73 -2.33 3.02; Ga 37: 2.71 -0.88 -2.07; O 127: 2.77 -2.61 -1.49; Ga 30: -0.09 2.06 -3.27; In 18: 1.04 3.43 1.55", "about_this_form": ["The perfect film here is a lower form of the cell, to which the search for this defect led.", "The film doesn't go back once this defect is undone, so its changes include a lasting rearrangement."], "nuclei": [{"nucleus": "²H of atom 167", "is": "an H on metal", "neighbours_(and_how_many_O_each_metal_has)": "Ga at 1.61 Å (3 O), Ga at 1.75 Å (4 O); nearest O at 2.67 and 2.72 Å", "C_Q_MHz": {"r²SCAN": 0.087, "LAK": 0.091, "HSE06": 0.09}, "η": {"r²SCAN": 0.3, "LAK": 0.3, "HSE06": 0.31}}, {"nucleus": "¹⁷O of atom 133", "is": "the most changed O within 4 Å", "neighbours_(and_how_many_O_each_metal_has)": "Ga at 1.88 Å (3 O), Zn at 2.07 Å (4 O), In at 2.34 Å (6 O), In at 2.39 Å (5 O)", "from_the_defect_Å": 2.88, "in_the_perfect_film": "Zn at 1.95 Å (4 O), In at 2.08 Å (6 O), In at 2.11 Å (5 O)", "moved_from_there_Å": 0.46, "in_the_perfect_film_in_r²SCAN": {"C_Q_MHz": 5.67, "η": 0.25}, "C_Q_MHz": {"r²SCAN": -3.45, "LAK": -3.36, "HSE06": -3.57}, "η": {"r²SCAN": 0.31, "LAK": 0.32, "HSE06": 0.28}}, {"nucleus": "⁷¹Ga of atom 27", "is": "the nearest metal to an H on metal", "neighbours": "O at 1.80, 1.88 and 1.89 Å; H at 1.61 Å; nearest metal Zn at 2.88 Å", "from_the_defect_Å": 1.61, "in_the_perfect_film": "O at 1.82, 1.85, 1.91 and 2.00 Å; nearest metal In at 3.03 Å", "moved_from_there_Å": 1.75, "in_the_perfect_film_in_r²SCAN": {"C_Q_MHz": 27.8, "η": 0.47}, "C_Q_MHz": {"r²SCAN": -6.4, "LAK": -6.3, "HSE06": -6.7}, "η": {"r²SCAN": 0.37, "LAK": 0.39, "HSE06": 0.37}}], "other_atoms_within_4_Å": {"columns": "the atom (and its neighbours), its distance from the defect in Å, C_Q in MHz in the perfect film in r²SCAN, the same here in r²SCAN, LAK and HSE06, and η here in r²SCAN", "rows": ["Ga 31 (4 O and 1 H, was 4 O) 1.75 -27.2 -32.2 -32.4 -33.5 0.53", "O 153 (In2GaZn) 2.39 1.84 3.17 3.01 3.31 0.10", "In 20 (5 O) 2.48 -333 -321 -319 -340 0.73", "O 130 (In2Zn, was In2GaZn) 2.49 2.19 5.86 5.38 6.11 0.86", "O 148 (Ga2Zn2, was Ga2Zn) 2.56 3.93 4.00 3.80 4.13 0.44", "O 107 (Ga3, was Ga2) 2.72 5.05 5.70 5.28 5.92 0.11", "O 72 (InGa2, was Ga2) 2.81 4.82 5.33 5.00 5.50 0.73", "O 95 (InGa3, was InGa2) 2.83 5.58 3.93 3.73 -4.11 0.98", "O 106 (In2GaZn, was InGaZn) 2.95 3.66 3.58 3.38 3.78 0.47", "O 150 (InGa2) 3.06 4.93 5.61 5.36 5.76 0.22", "O 131 (InZn3) 3.08 -2.57 4.13 3.92 4.29 0.87", "Zn 61 (4 O) 3.20 24.7 -23.8 -24.2 -24.6 0.60", "In 0 (5 O) 3.24 129 309 306 329 0.35", "Zn 53 (5 O, was 4 O) 3.47 22.1 -17.5 -17.6 -18.5 0.89", "Ga 37 (4 O) 3.52 -11.9 -6.1 6.2 6.5 1.00", "O 127 (InGa2) 3.87 6.49 6.40 5.99 6.63 0.25", "Ga 30 (4 O) 3.87 -17.3 17.5 17.6 18.3 0.87", "In 18 (5 O) 3.90 176 -255 -254 -271 0.69"]}, "run_times": ["r²SCAN ground state, with core levels and field gradients, in VASP, 2 runs (168 atoms): 559 to 646 s each on 16 vCPUs (AMD EPYC, Intel Xeon).", "LAK ground state, with core levels and field gradients, in VASP (168 atoms): 675 s on 16 vCPUs (Intel Xeon).", "HSE06 ground state, with core levels and field gradients, in VASP (168 atoms): 3,465 s on 16 vCPUs (AMD EPYC)."]}